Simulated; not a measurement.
{"formula": "CaLa2Se4", "space_group": "I-42d", "property": "surface energy and band edges", "of": {"face": "(1 0 1)", "terminations": ["Se, with La at 0.67 Å, Se at 1.33 Å and Ca at 1.46 Å beneath it as cut", "Ca, with 2 Se at 0.79 Å beneath it as cut"]}, "method": {"name": "r²SCAN+rVV10 on a slab", "program": "dft"}, "notes": ["The cut breaks 10.5 Ca–Se (2.99 to 3.25 Å) and 10.5 La–Se (3.01 to 3.19 Å) bonds per nm², for the two new faces together.", "The slab's two sides differ, so its energy and stress are their means, and any pair of numbers is in the order of the terminations.", "The slab is bare and stoichiometric. A learned potential (PET-OMat) chose its cut.", "The remaining notes are on the crystal's structure and ground state.", "The gap in r²SCAN+rVV10 is typically 20 to 30% too narrow, by our tests."], "caution": "Some of these results are doubtful; see the notes after them.", "values": {"mean_surface_energy_J_per_m2": null, "ionisation_energy_eV": null, "electron_affinity_eV": null}, "structure": {"cell": {"a": 8.986, "c": 9.066}, "sites": [["Ca", "4a", 0, 0, 0], ["La", "8d", 0.3713, 0.25, 0.125], ["Se", "16e", 0.073, 0.18, 0.3025]], "relaxed_in": "r²SCAN+rVV10", "starting_structure": "a calculated one, made by putting other elements into a structure from the Materials Project or the Crystallography Open Database and relaxing it with the learned potential PET-OMat", "slab": {"atoms": 42, "thickness_A": 19.1, "surface_cell": {"a": 7.81, "b": 7.81, "gamma": 70.3}}}, "ground_state": {"method": "r²SCAN+rVV10", "program": "dft", "energy_above_hull_meV_per_atom": 6, "magnetic_order": "none"}, "notes_on_the_results": {"notes": ["As cut, the slab has an electric field inside, from a polar cut or from charge that passes between its sides, and it wasn't relaxed. Another termination of this face needn't have one. Such a field tilts a slab's levels, and makes its energy depend on its thickness. So its figures are unreliable, and none is given as a value."], "on_the_method": {"known_error": "None applies, since it gives no value."}}, "run_times": {"this_property": ["The learned potential PET-OMat, first guess at the structure, which DFT may not use (14 atoms): 9 s on 4 vCPUs (Intel Xeon).", "The learned potential PET-OMat, screening and relaxations of candidate slabs, 4 runs (at most 128 atoms): from 47 s (1 face) to 3.8 min (12 faces) on 16 vCPUs (Intel Xeon), summing to 6.7 min.", "r²SCAN+rVV10 single point, 33 runs: from 12 s (42 atoms, 4 k-points, cell with vacuum) to 10 min (84 atoms, 28 k-points, cell with vacuum) on 16 vCPUs, summing to 55 min.", "r²SCAN+rVV10 single point, 4 runs (14 atoms): from 22 s (54 k-points) to 48 s (42 k-points) on 4 vCPUs (Intel Xeon), summing to 2.1 min.", "r²SCAN+rVV10 single point (140 atoms, 28 k-points, cell with vacuum): 19 min on 32 vCPUs (Intel Xeon).", "r²SCAN+rVV10 relaxation in a fixed cell, 10 runs (cell with vacuum): from 27 s (42 atoms, 4 k-points, 5 steps) to 2.2 min (140 atoms, 2 k-points, 6 steps) on 16 vCPUs, summing to 10 min.", "r²SCAN+rVV10 single point with band energies, 5 runs (cell with vacuum): from 2.2 min (70 atoms, 9 k-points, bands at 14 k-points) to 13 min (140 atoms, 6 k-points, bands at 17 k-points) on 16 vCPUs (AMD EPYC), summing to 25 min.", "r²SCAN+rVV10 single point with band energies (14 atoms, 3×3×3 k-mesh, bands at 1 k-point): 18 s on 4 vCPUs (Intel Xeon).", "HSE06 single point with band energies (14 atoms, 3×3×3 k-mesh, bands at 1 k-point): 22 s on 16 vCPUs (Intel Xeon).", "HSE06 single point, 5 runs (cell with vacuum): from 86 s (42 atoms, 4 k-points) to 5.0 min (84 atoms, 2 k-points) on 16 vCPUs (AMD EPYC), summing to 12 min.", "Together these used 39 vCPU-hours.", "These runs were for 9 cuts of its faces together."]}}